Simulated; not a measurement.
{"formula": "PtAl2", "space_group": "Pnma", "property": "Bader charges", "method": {"name": "r²SCAN, with Bader's analysis of the density", "program": "our DFT code", "known_error": "In our tests on over 100 crystals, our DFT code's and VASP's mean charges of an element differed by 0.01 e in the median, and by about 0.3 e at most, in perchlorates, where our DFT code's match a calculation with all the electrons."}, "notes": ["Sites are numbered by element in the order of the structure's list, and are given only where an element's atoms differ by 0.05 e or more.", "A Bader charge is not an oxidation state: in a salt it's usually smaller, and in an alloy it also counts how the atoms share the space.", "Our own script averages the atoms' charges, and gives any maximum of the density on a bond between two like atoms of a non-metal or metalloid to those atoms.", "Electrons between the atoms, as in an electride, count as an atom's unless the density has a maximum there.", "The values leave out spin–orbit coupling."], "structure": {"cell": {"a": 5.895, "b": 3.958, "c": 7.938}, "sites": [["Pt", "4c", 0.2471, 0.25, 0.1482], ["Al", "4c", 0.3454, 0.25, 0.4589], ["Al", "4c", 0.4433, 0.25, 0.8382]], "relaxed_in": "r²SCAN", "starting_structure": "a calculated one from the Open Quantum Materials Database"}, "values": {"mean_charges_e": {"Pt": -3.86, "Al": 1.93}, "charges_of_unlike_sites_e": {"Al1": 2.02, "Al2": 1.83}, "mean_basin_volumes_Å3": {"Pt": 33.2, "Al": 6.6}}, "ground_state": {"method": "r²SCAN", "program": "our DFT code", "energy_above_hull_meV_per_atom": 102, "magnetic_order": "none"}, "notes_on_the_results": {"notes": ["The remaining notes are on the crystal's structure and ground state.", "The crystal lies 102 meV per atom above another structure of this formula, a measured one (COD 9009032) in space group Fm-3m."]}, "run_times": {"this_property": ["Our DFT code, r²SCAN single point with Bader charges (12 atoms, 490 k-points): 17 s on 16 vCPUs (Intel Xeon)."]}}